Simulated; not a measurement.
{"formula": "KLiPO3F·H2O", "space_group": "P2_1/c", "property": "spin–orbit splittings at the band edges", "method": {"name": "r²SCAN with spin–orbit coupling", "program": "dft", "known_error": "In our tests on 11 semiconductors with no atom heavier than tellurium, r²SCAN's split-off energies were typically 5% under the measured ones (in Carrier and Wei, arXiv:cond-mat/0403409), while its gaps are usually too narrow, and its spin splittings have had only one test against measurement (Sakano et al., arXiv:1205.3005)."}, "notes": ["The bands, and so the gap, were made self-consistent with spin–orbit coupling, with no atom moved.", "The crystal has an inversion, which with time reversal keeps every level twofold, so no band's spins are split.", "Coordinates of k are in the reciprocal axes of the conventional cell.", "The remaining notes are on the crystal's structure and ground state.", "The gap in r²SCAN is typically 20 to 30% too narrow, by our tests."], "structure": {"cell": {"a": 5.392, "b": 7.406, "c": 12.427, "beta": 108.9}, "sites": [["K", "4e", 0.1637, 0.2232, 0.3436], ["Li", "4e", 0.3193, 0.0406, 0.6371], ["H", "4e", 0.3607, 0.5945, 0.6586], ["H", "4e", 0.456, 0.1038, 0.1581], ["P", "4e", 0.2418, 0.727, 0.9492], ["O", "4e", 0.019, 0.6245, 0.8671], ["O", "4e", 0.2694, 0.704, 0.0739], ["O", "4e", 0.4452, 0.005, 0.209], ["O", "4e", 0.5008, 0.7118, 0.9265], ["F", "4e", 0.1633, 0.5647, 0.4241]], "relaxed_in": "r²SCAN", "starting_structure": "a calculated one from the Materials Project"}, "values": {"r²SCAN_gap_without_the_coupling_eV": 5.83, "r²SCAN_gap_with_the_coupling_eV": 5.83, "valence_top_at": "near k = (0, 0.33, 0)", "conduction_bottom_at": "Γ", "valence_spin_splitting_meV": 0, "valence_spin_splitting_coefficient_α_eV_Å": 0, "conduction_spin_splitting_meV": 0, "conduction_spin_splitting_coefficient_α_eV_Å": 0}, "ground_state": {"method": "r²SCAN", "program": "dft", "energy_above_hull_meV_per_atom": 36, "magnetic_order": "none"}, "notes_on_the_results": {"notes": ["Without the coupling, neither edge is a threefold level that lies clear of the other bands, so no split-off energy is given."]}, "run_times": {"this_property": ["r²SCAN+SOC single point with band energies (40 atoms, 24 k-points, with a search for the band edges over many further k-points): 32 s on 16 vCPUs (AMD EPYC)."]}}